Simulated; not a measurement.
{"formula": "Zr2Pt3Ga5", "space_group": "Cmc2_1", "property": "Bader charges", "method": {"name": "r²SCAN, with Bader's analysis of the density", "program": "our DFT code", "known_error": "In our tests on over 100 crystals, our DFT code's and VASP's mean charges of an element differed by 0.01 e in the median, and by about 0.3 e at most, in perchlorates, where our DFT code's match a calculation with all the electrons."}, "notes": ["Sites are numbered by element in the order of the structure's list, and are given only where an element's atoms differ by 0.05 e or more.", "A Bader charge is not an oxidation state: in a salt it's usually smaller, and in an alloy it also counts how the atoms share the space.", "Our own script averages the atoms' charges, and gives any maximum of the density on a bond between two like atoms of a non-metal or metalloid to those atoms.", "Electrons between the atoms, as in an electride, count as an atom's unless the density has a maximum there.", "The values leave out spin–orbit coupling."], "structure": {"cell": {"a": 4.173, "b": 24.246, "c": 6.686}, "sites": [["Zr", "4a", 0, 0.0195, 0], ["Zr", "4a", 0, 0.3275, 0.0096], ["Pt", "4a", 0, 0.1057, 0.7377], ["Pt", "4a", 0, 0.2768, 0.5261], ["Pt", "4a", 0, 0.4495, 0.7761], ["Ga", "4a", 0, 0.103, 0.3518], ["Ga", "4a", 0, 0.2072, 0.8125], ["Ga", "4a", 0, 0.2083, 0.2352], ["Ga", "4a", 0, 0.3808, 0.4839], ["Ga", "4a", 0, 0.4504, 0.1619]], "relaxed_in": "r²SCAN", "starting_structure": "a calculated one from the Alexandria database"}, "values": {"mean_charges_e": {"Zr": 1.68, "Pt": -1.68, "Ga": 0.33}, "charges_of_unlike_sites_e": {"Zr1": 1.76, "Zr2": 1.61, "Pt1": -1.68, "Pt2": -1.56, "Pt3": -1.79, "Ga1": 0.15, "Ga2": 0.45, "Ga3": 0.22, "Ga4": 0.56, "Ga5": 0.29}, "mean_basin_volumes_Å3": {"Zr": 14.4, "Pt": 23.3, "Ga": 14.1}}, "ground_state": {"method": "r²SCAN", "program": "our DFT code", "energy_above_hull_meV_per_atom": 5, "magnetic_order": "none"}, "run_times": {"this_property": ["Our DFT code, r²SCAN single point with Bader charges (20 atoms, 336 k-points): 83 s on 16 vCPUs (Intel Xeon)."]}}